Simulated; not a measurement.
{"conductor": "Ru2Si (space group Pnma)", "space_group": "Pnma (62)", "shape": "a free-standing wire along [010]", "atoms_in_the_bare_cut's_repeat": "Ru14Si7", "nominal_diameter_nm_at_r²SCAN's_lattice": 0.93, "series": ["The wires of Ru2Si (space group Pnma) along [010]"], "about": "The ballistic conductance counts the channels that are open along the current, with the atoms at rest. It's the most that this perfect periodic structure could pass, with ideal contacts, and isn't a resistivity: a real line conducts far less once it's longer than a mean free path, and roughness can scatter its surface's states most.", "method": "Plane-wave PAW DFT in VASP, in r²SCAN, PBEsol and RPBE, at 450 eV, with the datasets Si and Ru_pv, about 11 Å of vacuum and no dipole correction. The structure is r²SCAN's, and in PBEsol and RPBE it's scaled evenly to that method's own bulk volume, without being relaxed again. The self-consistent run, which gives the work function, has a Gaussian smearing of 0.06 eV, and k-points that span 60 Å or more. In its fixed potential we took the bands and their slopes at 48 k-points in r²SCAN, on a mesh that is 3 times as fine near the Fermi level. Our own script then continued each level linearly across its cell of that mesh, found the chemical potential at 300 K, and averaged the number of open channels over the electrons' energies. The bulk's values are calculated likewise, along the same direction. The nominal diameter and cross-section are those of a cylinder that holds the conductor's atoms at the bulk's mean volume for an atom. The excess energy is at 0 K, over as much of the bulk crystal as its atoms make. 1 fΩ m² is 10⁻¹⁵ Ω m², and one quantum is 77.5 µS.", "structure_found_by": "Of the round cuts of about this diameter through the crystal, we took the one that breaks the fewest bonds for its girth and keeps near the formula, by a count of bonds and not by DFT. It keeps r²SCAN's bulk lattice along its axis, in the shortest repeat. PBEsol relaxed all its atoms, both as cut and from a shaken start with no symmetry. The shaken one ended no lower, to within 7 meV, so r²SCAN then relaxed the other. Longer repeats and other packings weren't searched, so it needn't be the lowest form, and a real wire might reconstruct or break up. r²SCAN's relaxation has 0.1 eV of smearing, and k-points that span 80 Å or more. With those it also tried a start with parallel moments and one with mixed signs. The cell is 0.035 eV lower with moments, so it was relaxed again with them. r²SCAN's final run at that structure had a largest moment of 1.31 μB and a conductance along [010] of 0.369 per fΩ m². It started from the relaxation's moments on the atoms, which needn't restart the relaxation's state. Another start ended 36 meV lower, with a largest moment of 1.38 μB and a conductance along [010] of 0.398 per fΩ m². We then relaxed it once more, from that other start, with the final run's settings, and with each stage taking the last one's density. It then lay 66 meV below the first of those two states. The results are all at this last structure, where the other methods start from its moments, and take a start from larger ones only if it ends over 3 meV lower. Another magnetic order may be lower still.", "tests": "Our sums gave free electrons' exact conductance within 1% in one, two and three dimensions, but they can miscount at a node or a small gap, usually upwards, unless the mesh there is very fine. Several metals' bulk conductances are within about 1% of those that a second code, our DFT code, gave by another method, and CoSi's and CuAl2's within 3%. A finer mesh moved most tested bulks' by at most about 1%. In six wires, of Cu, Ru, Mo, NiAl, CoSi and NbAs, a cutoff of 600 eV, 5 Å more vacuum or denser k-points in the self-consistent run moved r²SCAN's conductance by at most 1.3%, its excess energy by 0.2% and its work function by 0.09 eV (2%). Two other settings matter more. ", "lab_check": "The conductance hasn't been checked against measurements. The work functions missed our check, on 24 clean faces of ten elements, in films of 1.5 nm or more, against Derry, Kern and Worth's recommended values (as arXiv:1902.07811 quotes them). On average r²SCAN's were 0.28 eV (5.9%) off, PBEsol's 0.20 eV (4.2%) and RPBE's 0.41 eV (8.7%), mostly too low, where our mark was 5%. Their changes between faces were 38 to 43% off, against a mark of 35%, though about 89% had the right sign.", "doubts": ["Some of these results are doubtful; see the notes after them."], "results": {"r²SCAN": {"ballistic_conductance_along": {"[010]": {"in_quanta_of_2e2_over_h": 3.76, "per_area_of_the_cross_section_per_fOhm_m2": 0.427, "the_bulk's_per_fOhm_m2": 0.754, "over_the_bulk's": 0.566, "quanta_with_the_chemical_potential_shifted_by_eV": {"-0.2": 4.07, "-0.1": 3.87, "+0.1": 3.17, "+0.2": 3.8}, "percent_in_the_up_spin": 53, "conductivity_over_the_bulk's_if_all_states_had_one_lifetime": 0.34}}, "density_of_states_at_the_chemical_potential_per_eV_and_atom_of_the_conductor": 0.668, "the_bulk's_density_of_states": 0.721, "work_function_eV": 4.5, "excess_energy_eV_per_atom": 0.953, "excess_energy_per_nominal_surface_J_m2": 2.73, "moments_in_the_atoms'_spheres_muB": {"least": -0.34, "most": 1.41, "sum": 4.12}}, "PBEsol": {"lengths_scaled_by": 0.9958, "ballistic_conductance_along": {"[010]": {"in_quanta_of_2e2_over_h": 3.46, "per_area_of_the_cross_section_per_fOhm_m2": 0.396, "the_bulk's_per_fOhm_m2": 0.751, "over_the_bulk's": 0.528, "quanta_with_the_chemical_potential_shifted_by_eV": {"-0.2": 5.29, "-0.1": 4.55, "+0.1": 4.39, "+0.2": 4.12}, "percent_in_the_up_spin": 59, "conductivity_over_the_bulk's_if_all_states_had_one_lifetime": 0.309}}, "density_of_states_at_the_chemical_potential_per_eV_and_atom_of_the_conductor": 0.758, "the_bulk's_density_of_states": 0.737, "work_function_eV": 4.55, "excess_energy_eV_per_atom": 1.033, "excess_energy_per_nominal_surface_J_m2": 2.98, "moments_in_the_atoms'_spheres_muB": {"least": -0.2, "most": 0.46, "sum": 0.57}}, "RPBE": {"lengths_scaled_by": 1.0103, "ballistic_conductance_along": {"[010]": {"in_quanta_of_2e2_over_h": 4.01, "per_area_of_the_cross_section_per_fOhm_m2": 0.446, "the_bulk's_per_fOhm_m2": 0.739, "over_the_bulk's": 0.604, "quanta_with_the_chemical_potential_shifted_by_eV": {"-0.2": 5.7, "-0.1": 5.12, "+0.1": 3.58, "+0.2": 3.78}, "percent_in_the_up_spin": 47, "conductivity_over_the_bulk's_if_all_states_had_one_lifetime": 0.28}}, "density_of_states_at_the_chemical_potential_per_eV_and_atom_of_the_conductor": 1.02, "the_bulk's_density_of_states": 0.802, "work_function_eV": 4.37, "excess_energy_eV_per_atom": 0.839, "excess_energy_per_nominal_surface_J_m2": 2.36, "moments_in_the_atoms'_spheres_muB": {"least": -0.12, "most": 0.78, "sum": 2.42}}, "PBEsol+SOC": {"no_result": "It's magnetic in PBEsol, and we added spin–orbit coupling only where there are no moments."}}, "agreement_on_the_conductance_per_area": {"[010]": {"range_across_methods_as_percent_of_their_mean": 12, "it_is": "below the bulk's in every method"}}, "inside_the_wire": {"about": "In r²SCAN. The shares of the conductance along [010] weigh each state by its projections on the atoms' spheres, which favour d orbitals.", "a_bond_joins_atoms_of_the_ideal_cut_within_A": 2.94, "percent_of_the_bulk's_bonds_lost": 28, "mean_change_in_a_bond's_length_percent": -1.5, "widest_distance_across_between_nuclei_A": 8.2, "percent_of_atoms_that_lost_a_bond": 76, "percent_of_the_conductance_on_those": 83}, "structure_in_r²SCAN": {"repeat_A": [[4.0088, 0.0, 0.0]], "currents'_directions": {"[010]": [1.0, 0.0, 0.0]}, "atoms_A": [["Si", 3.007, 5.884, 8.047], ["Ru", 1.002, 6.236, 9.421], ["Ru", 3.007, 4.668, 10.364], ["Ru", 1.002, 4.504, 7.313], ["Si", 1.002, 3.703, 9.545], ["Ru", 3.007, 2.598, 8.444], ["Ru", 1.002, 7.174, 6.82], ["Ru", 3.007, 7.186, 11.11], ["Ru", 3.007, 8.201, 8.653], ["Si", 1.002, 6.201, 12.023], ["Ru", 3.007, 5.432, 5.677], ["Ru", 1.002, 3.705, 11.952], ["Si", 3.007, 3.02, 5.977], ["Ru", 3.007, 2.163, 11.106], ["Ru", 1.002, 1.971, 7.156], ["Si", 1.002, 8.511, 9.879], ["Ru", 1.002, 1.421, 9.778], ["Ru", 3.007, 4.97, 12.856], ["Ru", 1.002, 3.545, 4.844], ["Si", 3.007, 8.021, 6.231], ["Si", 1.002, 5.886, 4.673]], "their_moments_muB": [0.0, 0.02, -0.03, -0.05, 0.0, 0.0, 0.08, 0.18, 0.15, -0.02, -0.06, 1.06, 0.0, 1.41, -0.34, 0.0, 0.42, 1.38, -0.07, -0.01, 0.0]}, "notes_on_the_results": {"doubts": ["In RPBE the structure from r²SCAN's first relaxation is over 10 meV lower than this one, and has a conductance that differs by over a tenth. So any agreement between the methods rests on this structure.", "It has moments in r²SCAN, unlike the bulk in these runs. r²SCAN tends to overestimate a metal's moments, so they may be too large or spurious.", "The methods differ by over half on the largest moment, which is part of their spread.", "In r²SCAN two starts ended in different states of the spins, and this is the lowest that we found."]}, "run_times": ["r²SCAN relaxation of a bulk crystal, in VASP, 2 runs (12 atoms): 245 to 677 s each on 16 vCPUs (AMD EPYC).", "r²SCAN bands of a bulk crystal, in VASP (12 atoms): 1,125 s on 32 vCPUs (AMD EPYC).", "PBEsol relaxation of a bulk crystal, in VASP, which ended unfinished (12 atoms): 530 s on 16 vCPUs (Intel Xeon).", "PBEsol relaxation of a bulk crystal, in VASP (12 atoms): 168 s on 16 vCPUs (AMD EPYC).", "PBEsol bands of a bulk crystal, in VASP (12 atoms): 835 s on 32 vCPUs (AMD EPYC).", "RPBE relaxation of a bulk crystal, in VASP, 2 runs (12 atoms): 125 to 547 s each on 16 vCPUs (AMD EPYC, Intel Xeon).", "RPBE bands of a bulk crystal, in VASP (12 atoms): 898 s on 32 vCPUs (Intel Xeon).", "PBEsol bands with spin–orbit coupling of a bulk crystal, in VASP (12 atoms): 3,852 s on 32 vCPUs (AMD EPYC).", "PBEsol relaxation of a wire, in VASP, 2 runs (21 atoms): 471 to 581 s each on 32 vCPUs (Intel Xeon).", "r²SCAN relaxation of a wire, in VASP, 2 runs (21 atoms): 1,622 to 1,929 s each on 32 vCPUs (AMD EPYC, Intel Xeon).", "r²SCAN single point of a wire, in VASP, 5 runs (21 atoms): 489 to 4,765 s each on 32 vCPUs (AMD EPYC, Intel Xeon).", "r²SCAN relaxation of a wire, in VASP, which ended unfinished (21 atoms): 4,855 s on 32 vCPUs (AMD EPYC).", "r²SCAN bands of a wire, in VASP, 2 runs (21 atoms): 3,598 to 10,138 s each on 32 vCPUs (AMD EPYC, Intel Xeon).", "r²SCAN single point of a bulk crystal, in VASP (12 atoms): 691 s on 16 vCPUs (Intel Xeon).", "PBEsol bands of a wire, in VASP, 2 runs (21 atoms): 976 to 1,215 s each on 32 vCPUs (AMD EPYC, Intel Xeon).", "PBEsol single point of a wire, in VASP, 2 runs (21 atoms): 327 to 378 s each on 32 vCPUs (AMD EPYC).", "PBEsol single point of a bulk crystal, in VASP (12 atoms): 591 s on 16 vCPUs (Intel Xeon).", "RPBE bands of a wire, in VASP, 2 runs (21 atoms): 1,569 to 1,726 s each on 32 vCPUs (AMD EPYC).", "RPBE single point of a wire, in VASP, 2 runs (21 atoms): 290 to 306 s each on 32 vCPUs (AMD EPYC, Intel Xeon).", "RPBE single point of a bulk crystal, in VASP (12 atoms): 493 s on 16 vCPUs (AMD EPYC).", "r²SCAN relaxation and then bands of a wire, in VASP (21 atoms): 4,818 s on 32 vCPUs (AMD EPYC)."]}